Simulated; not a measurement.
{"formula": "Ga7AlP8", "space_group": "F-43m", "property": "core-level shift in X-ray photoemission", "of": {"line": "Al 2p", "reference": "aluminium, in space group 225"}, "method": {"name": "r²SCAN without spin–orbit coupling, with a core electron taken out of one atom in a supercell of 64 atoms, and the valence electrons relaxed (ΔSCF). Our own script subtracts the reference crystal's result", "program": "VASP 6.6.1, with our DFT code and pydefect 0.10.1 for a charged supercell's images", "known_error": "In our tests on 31 lines of mostly covalent crystals with a gap and no oxygen or halogen, it missed the measured shifts by 0.3 eV on average, usually too high, and by about 0.9 in diamond, AlN and ZnS, while in ionic oxides most shifts were about 1 eV too high."}, "notes": ["The hole leaves the supercell charged. The screening part includes a correction of +0.21 eV for its periodic images, with the electrons' permittivity of 9.1 that our DFT code gives in r²SCAN.", "Counted from the valence band's top, as the known error's measurements of such crystals are too, a shift tells as much of that top as of the atom's charge. Counted from the Fermi level, as most spectra are, the line would lie higher by up to that top's real distance from the conduction band. The top is r²SCAN's, whose error differs between kinds of state, so a small shift between two crystals with unlike tops may be the functional's.", "A positive shift is a higher binding energy than the reference's. The initial-state part is from the level's depth in the ground state, and the screening part is positive where the hole is screened less well than in the reference. Satellites, vibrations and surfaces are left out.", "The level's depth is from the crystal's own cell, and the screening part from two runs of the supercell with the same settings, with the hole and without. There the hole's atom is a species of its own, and the others may have softer PAW files.", "The reference was calculated at its measured structure.", "The remaining notes are on the crystal's structure and ground state.", "The gap in r²SCAN is typically 20 to 30% too narrow, by our tests."], "values": {"binding_energy_from_the_valence_band_top_eV": 72.61, "binding_energy_shift_eV": -0.09, "initial_state_part_eV": -0.86, "screening_part_eV": 0.77, "counted_from": "the valence band's top", "reference_counted_from": "the Fermi level"}, "structure": {"cell": {"a": 10.912}, "sites": [["Ga", "4a", 0, 0, 0], ["Ga", "24g", 0.0001, 0.25, 0.25], ["Al", "4b", 0.5, 0.5, 0.5], ["P", "16e", 0.375, 0.375, 0.375], ["P", "16e", 0.875, 0.875, 0.875]], "relaxed_in": "r²SCAN", "starting_structure": "an ordered model of a disordered alloy, made by putting other elements into a structure from the Materials Project or the Crystallography Open Database and relaxing it with the learned potential PET-OMat"}, "ground_state": {"method": "r²SCAN", "program": "our DFT code", "energy_above_hull_meV_per_atom": 2, "magnetic_order": "none"}, "run_times": {"this_property": ["Our DFT code, r²SCAN DFPT permittivity and Born charges with their ground state (16 atoms, 4×4×4 k-mesh, 4×4×4 k-mesh for the density and further k-points of its own for the field's response): 17 s on 16 vCPUs (AMD EPYC).", "pydefect, image-charge correction: 2 s on 4 vCPUs (Intel Xeon).", "Its runs, timed or not, include those on its reference."]}}